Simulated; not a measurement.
{"formula": "RbSbClF3", "space_group": "P-1", "property": "spin–orbit splittings at the band edges", "method": {"name": "r²SCAN with spin–orbit coupling", "program": "dft", "known_error": "In our tests on 11 semiconductors with no atom heavier than tellurium, r²SCAN's split-off energies were typically 5% under the measured ones (in Carrier and Wei, arXiv:cond-mat/0403409), while its gaps are usually too narrow, and its spin splittings have had only one test against measurement (Sakano et al., arXiv:1205.3005)."}, "notes": ["The bands, and so the gap, were made self-consistent with spin–orbit coupling, with no atom moved.", "The crystal has an inversion, which with time reversal keeps every level twofold, so no band's spins are split.", "Coordinates of k are in the reciprocal axes of the conventional cell.", "The remaining notes are on the crystal's structure and ground state.", "The gap of a halide in r²SCAN is typically 25 to 35% too narrow, by our tests."], "values": {"r²SCAN_gap_without_the_coupling_eV": 4.6, "r²SCAN_gap_with_the_coupling_eV": 4.55, "valence_top_at": "near k = (0.04, 0.04, −0.25)", "conduction_bottom_at": "zone-boundary point k = (0, 0.5, −0.5)", "valence_spin_splitting_meV": 0, "valence_spin_splitting_coefficient_α_eV_Å": 0, "conduction_spin_splitting_meV": 0, "conduction_spin_splitting_coefficient_α_eV_Å": 0}, "structure": {"cell": {"a": 4.481, "b": 7.602, "c": 8.65, "alpha": 110.35, "beta": 99.69, "gamma": 103.28}, "sites": [["Rb", "2i", 0.0094, 0.1887, 0.3376], ["Sb", "2i", 0.3267, 0.6594, 0.2041], ["Cl", "2i", 0.4442, 0.2756, 0.0724], ["F", "2i", 0.2107, 0.2628, 0.7025], ["F", "2i", 0.3189, 0.6249, 0.4205], ["F", "2i", 0.4019, 0.945, 0.3131]], "relaxed_in": "r²SCAN", "starting_structure": "a calculated one from the Open Quantum Materials Database"}, "ground_state": {"method": "r²SCAN", "program": "dft", "energy_above_hull_meV_per_atom": 0, "magnetic_order": "none"}, "notes_on_the_results": {"notes": ["Without the coupling, neither edge is a threefold level that lies clear of the other bands, so no split-off energy is given."]}, "run_times": {"this_property": ["r²SCAN+SOC single point with band energies (12 atoms, 45 k-points, with a search for the band edges over many further k-points): 24 s on 16 vCPUs (Intel Xeon)."]}}